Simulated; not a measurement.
{"formula": "CsNaGe2", "space_group": "P2_1/c", "property": "refractive index and optical absorption", "method": {"name": "r²SCAN by independent particles, moved to HSE06's gap, without excitons, local fields, phonons or spin–orbit coupling", "program": "dft", "known_error": "In our tests on 54 crystals with direct gaps over 1.2 eV, it missed the refractive index measured below the gap by 3% on average, while Abbe numbers were about a quarter too high, and absorption near the edge was often only half the measured."}, "notes": ["The onsets share the error of HSE06's gap. In our tests on 150 semiconductors to which it gave 1 to 4 eV, HSE06 missed the measured gap by 0.3 eV on average, and was up to about 1 eV too narrow in ionic ones.", "Coordinates of k are in the reciprocal axes of the conventional cell.", "The remaining notes are on the crystal's structure and ground state.", "The gap in r²SCAN is typically 20 to 30% too narrow, by our tests."], "caution": "Some of these results are doubtful; see the notes after them.", "values": {"refractive_index_at_long_wavelengths": 2.92, "electronic_permittivity": 8.51, "refractive_index_at_589_nm": 4.15, "refractive_index_at_589_nm_by_polarisation": {"nearly perpendicular to the bc plane": 3.95, "along b": 4.11, "at 6° from c": 4.39}, "birefringence_at_long_wavelengths": 0.078, "birefringence_at_589_nm": 0.439, "abbe_number": null, "onset_of_direct_absorption_at_1_per_μm_eV": 1.81, "onset_above_band_gap_eV": 0.26, "onset_of_direct_absorption_at_10_per_μm_eV": 2.11, "direct_absorption_at_589_nm_per_μm": 9.9, "efficiency_of_an_ideal_solar_cell_0.5_μm_thick_by_direct_absorption_percent": 23.3}, "structure": {"cell": {"a": 8.519, "b": 9.766, "c": 13.372, "beta": 111.51}, "sites": [["Cs", "4e", 0.0075, 0.0187, 0.2772], ["Cs", "4e", 0.1517, 0.2052, 0.0339], ["Na", "4e", 0.4456, 0.6016, 0.8978], ["Na", "4e", 0.4513, 0.5351, 0.3143], ["Ge", "4e", 0.2672, 0.5988, 0.0595], ["Ge", "4e", 0.288, 0.6917, 0.6729], ["Ge", "4e", 0.3148, 0.6645, 0.4907], ["Ge", "4e", 0.4413, 0.222, 0.3539]], "relaxed_in": "r²SCAN", "starting_structure": "a calculated one from the Materials Project"}, "ground_state": {"method": "r²SCAN", "program": "dft", "energy_above_hull_meV_per_atom": 0, "magnetic_order": "none"}, "notes_on_the_results": {"notes": ["Every transition is moved up by 0.18 eV, which makes the least direct gap 1.55 eV, as in HSE06. That is also its band gap.", "The transition across r²SCAN's least direct gap, at the zone-boundary point k = (0.5, 0, 0), is forbidden or nearly so: its Kane energy 2|p|²/m is under 0.01 eV. The first transition at that point whose mean Kane energy is 1 eV or more lies 0.44 eV higher.", "Some polarisation reaches 1 per μm at 1.75 eV, and at 1.90 eV all of them do, a spread of 0.16 eV. The first polarisation lies nearly perpendicular to the ab plane and the last at 4° from a, 89° apart.", "Up to 9 eV, the mean ε₂, smoothed by 0.1 eV, has a peak of 15 at 3.1 eV.", "Light of 589 nm lies above the direct gap, so the index there is the real part of a complex one, which we haven't tested and which can change fast with the wavelength. The mean index rises by 0.1266 from 656 to 486 nm, for an Abbe number of 25.0, which doesn't count, since the crystal absorbs at or near those wavelengths.", "Sunlight (AM1.5G) offers 27.2 mA/cm² above the band gap of 1.55 eV, of which a film 500 nm thick on a mirror, with no reflection at its front, absorbs 20.3. With only the radiative loss of a perfect absorber with that gap, a film's efficiency would be 23.3%."]}, "run_times": {"this_property": ["HSE06 single point with band energies (32 atoms, 6 k-points, bands at 6 k-points): 48 s on 32 vCPUs (AMD EPYC).", "r²SCAN single point with independent-particle optics (32 atoms, 24 k-points, 362 bands, k·p interpolation between the k-points): 92 s on 16 vCPUs (AMD EPYC).", "r²SCAN single point with independent-particle optics (32 atoms, 24 k-points, 1 k-point for the optics, 52 empty bands): 23 s on 16 vCPUs (AMD EPYC).", "Together these used 56 vCPU-minutes."]}}